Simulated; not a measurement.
{"formula": "CsTlCuCl6", "space_group": "C2", "property": "relaxed structure and formation energy", "method": {"name": "r²SCAN+rVV10", "program": "dft"}, "notes": ["The values with spin–orbit coupling rest on a further run, with no atom moved and the spins started along c. All the others leave it out.", "The hull is built from a list of measured and predicted phases of these elements, in the same method. Most of those were relaxed by a learned potential and then loosely by DFT, which in a few left the potential's cell as it was.", "In our tests the cohesive energies of 22 transition metals missed by 0.4 eV per atom on average, and a compound carries its elements' errors in proportion.", "Without spin–orbit coupling, which lowers free atoms of Tl, Pb, Bi and Po, the cohesive energy is too high.", "A label such as Cl1 counts that element's sites, in the structure's order.", "The formation energy is relative to bcc Cs, hcp Tl, fcc Cu and Cl₂ molecules.", "Our list of phases has no other structure of this formula, so none was compared.", "r²SCAN binds monovalent Cu in halides too weakly against divalent Cu and the metal, by 0.3 to 0.5 eV for each Cu atom in our tests against measurement. So it makes the real CuCl, CuBr and CuI unstable, and halides with less Cu too stable.", "Without a U, the gap in r²SCAN+rVV10 of a compound with moments on an open d shell can be several times too narrow.", "r²SCAN+rVV10 can choose the wrong magnetic order, or give one to a crystal that really has none."], "caution": "Some of these results are doubtful; see the notes after them.", "structure": {"cell": {"a": 6.916, "b": 10.66, "c": 7.741, "beta": 96.46}, "sites": [["Cs", "2a", 0, 0, 0], ["Tl", "2b", 0, 0.358, 0.5], ["Cu", "2b", 0, 0.7091, 0.5], ["Cl", "4c", 0.13, 0.557, 0.6845], ["Cl", "4c", 0.1892, 0.2242, 0.7256], ["Cl", "4c", 0.1788, 0.858, 0.6611]], "relaxed_in": "r²SCAN+rVV10", "before_relaxation": {"source": "a calculated one from the Alexandria database", "space_group": "C2", "cell": {"a": 7.394, "b": 10.873, "c": 7.693, "beta": 98.54}, "sites": [["Cs", "2a", 0, 0, 0], ["Tl", "2b", 0, 0.3661, 0.5], ["Cu", "2b", 0, 0.7161, 0.5], ["Cl", "4c", 0.1058, 0.5666, 0.6977], ["Cl", "4c", 0.1752, 0.2392, 0.7414], ["Cl", "4c", 0.1845, 0.8615, 0.6525]]}}, "values": {"formation_energy_eV_per_atom": -1.21, "energy_above_hull_meV_per_atom": 51, "cohesive_energy_eV_per_atom": 2.89, "band_gap_eV": 1.25, "gap_is_direct": false, "least_direct_gap_eV": 1.4, "density_g_per_cm3": 3.59, "volume_Å3_per_atom": 31.5, "magnetic_order": "ferromagnetic", "kind_of_order_is_decided_in_this_method": false, "net_moment_μB_per_formula_unit": 1.0, "formation_energy_with_spin_orbit_eV_per_atom": -1.201, "band_gap_with_spin_orbit_eV": 1.24, "dimensions_of_bonding": 3, "is_polar": true, "nearest_neighbours_Å": {"Cu–Cl": 2.28, "Tl–Cl": 2.51, "Cs–Cl": 3.38}, "neighbours": {"Cs": "8 Cl (6 at 3.38 to 3.54 and 2 at 4.09 Å)", "Tl": "6 Cl (2 at 2.51, 2 at 2.66 and 2 at 2.67 Å) [TlCl₆ octahedron, angles 74 to 111°]", "Cu": "6 Cl (2 at 2.28, 2 at 2.29 and 2 at 2.92 Å) [CuCl₆ octahedron, uneven bonds, angles 84 to 99°]", "Cl1": "1 Cu at 2.28 Å, 1 Tl at 2.66 Å (Cu–Cl–Tl 98°) and 1 Cs at 3.39 Å", "Cl2": "1 Tl at 2.51 Å, 1 Cu at 2.92 Å (Tl–Cl–Cu 89°) and 2 Cs at 3.54 and 4.09 Å", "Cl3": "1 Cu at 2.29 Å, 1 Tl at 2.67 Å (Cu–Cl–Tl 100°) and 1 Cs at 3.38 Å"}, "shortest_distances_of_other_pairs_Å": {"Tl–Cu": 3.74}, "lowest_mixture_of_other_formulas": [{"formula": "Cs3Tl2Cl9", "space_group": "R-3c", "share_of_atoms": 0.518, "formation_energy_eV_per_atom": -1.647, "structure_is_from": "the Materials Project"}, {"formula": "CuCl2", "space_group": "C2/m", "share_of_atoms": 0.333, "formation_energy_eV_per_atom": -0.804, "structure_is_from": "the Materials Project"}, {"formula": "TlCl3", "space_group": "C2/m", "share_of_atoms": 0.148, "formation_energy_eV_per_atom": -0.939, "structure_is_from": "the Materials Project"}], "energy_above_that_mixture_meV_per_atom": 51}, "notes_on_the_results": {"notes": ["DFT reaches this structure both by itself and after a learned potential has taken the relaxation's first steps. No distortion of lower symmetry was looked for, except any that an order of spins or orbitals brings, so the crystal may be unstable against one.", "Another state ties with parallel spins, which are shown by convention.", "The lowest orders that were compared lie within 1 meV per magnetic atom of each other, so in this method the crystal would order only below about 10 K, if at all, unless other pairs of spins couple more strongly.", "Through its 6 Cl, Tl shares edges with 3 Cu. Through its 6 Cl, Cu shares edges with 3 Tl. That count leaves out Cs.", "The magnetic order is undecided, since the lowest states are too close to rank with confidence.", "The gap depends on the order: in r²SCAN+rVV10 and on the same k-points, another state, with opposed spins and no net moment, has a gap that is 0.10 eV wider.", "The band gap runs from the top of the valence bands at Γ in the majority spin to the bottom of the conduction bands at a point near k = (0, 0.68, 0.5) in the other. The least direct gap within one spin lies at a point near k = (0, 0.62, 0.5). Here k is in the reciprocal axes of the conventional cell."], "on_the_method": {"known_error": "On compounds with a large volume per atom in our tests, it missed measured formation enthalpies by 0.06 eV per atom and volumes by 1.7% on average. Its competing phases and elements may have used any of our builds. Put on one zero, their energies agreed within 0.13 meV per atom in nine of ten, but about one magnetic run in fifty ended in another state."}}, "run_times": {"relaxation_and_ground_state": ["The learned potential PET-MAD, first guess at the structure, which DFT may not use (9 atoms): 9 s on 4 vCPUs (AMD EPYC).", "r²SCAN+rVV10 single point, 12 runs: from 8 s (9 atoms, 3×3×3 k-mesh, spin-polarised, light settings) to 29 s (18 atoms, 12 k-points, spin-polarised, light settings) on 4 vCPUs, summing to 3.2 min.", "r²SCAN+rVV10 single point, 5 runs (spin-polarised): from 7 s (18 atoms, 12 k-points, light settings) to 53 s (18 atoms, 90 k-points) on 16 vCPUs, summing to 1.8 min.", "r²SCAN+rVV10 relaxation, 3 runs (9 atoms, spin-polarised): from 10 s (3×3×3 k-mesh, 6 steps) to 22 s (30 k-points, 6 steps) on 16 vCPUs (Intel Xeon), summing to 43 s.", "r²SCAN+rVV10 single point with band energies, 3 runs (9 atoms, 180 k-points, spin-polarised): from 23 s (bands at 20 k-points) to 40 s (bands at 15 k-points) on 16 vCPUs (Intel Xeon), summing to 94 s.", "r²SCAN+rVV10 single point with band energies (9 atoms, 3×3×3 k-mesh, bands at 18 k-points, spin-polarised): 31 s on 4 vCPUs (Intel Xeon).", "r²SCAN+rVV10+SOC single point with band energies (9 atoms, 3×3×3 k-mesh, bands at 18 k-points): 18 s on 16 vCPUs (Intel Xeon).", "Together these used 86 vCPU-minutes."]}}